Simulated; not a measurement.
{"title": "Diffusion of In through NbB₂, by Nb vacancies", "series": ["Guests in NbB₂, on the Nb site", "In in conducting borides, oxides and phosphides, on a metal's site"], "method": "Plane-wave PAW DFT in our DFT code, in a neutral periodic cell of the ideal crystal, of fixed size, at 0 K, with no zero-point energy or spin–orbit coupling. The learned potential PET-OMat-S 1.0 proposed starting structures, and gives none of the values. r²SCAN relaxed them with quicker settings: a 2×2×2 k-mesh, a smearing of 0.2 eV, coarser grids, larger cores for a host's late metals, and plane waves that fade out around 390 eV. r²SCAN's energies are single points at those structures, on a 6×6×5 mesh (interpolated from a coarser one) with that cutoff at 390 eV and a search for lower electronic and magnetic states, and are extrapolated from a smearing of 0.1 eV to none. PBEsol, RPBE and optB86b-vdW gave single points on the coarse mesh, with spin only where r²SCAN has moments and with those structures stretched to each one's own lattice, and take r²SCAN's correction for the mesh.", "search": "The potential found 8 forms and tried 54 paths between them. r²SCAN then made 9 relaxations, screened the saddles that could matter by single points, and made 4 climbing-image elastic bands, from bent starts. No saddle's vibrations were calculated. The search allows one vacancy, within 5.6 Å of the guest, and at most one host atom on a wrong site, so it leaves out clusters of vacancies. This is diffusion through the perfect lattice, while in a real film grain boundaries are often much faster.", "definitions": "The migration barrier is the highest saddle of the lowest path found on which the guest can travel without end, over the defect's lowest form. The pair has to travel as a whole, so the vacancy must also get round the guest, or leave it and come back. A binding energy is positive where the two attract. The activation energies are the highest saddle over the lone guest on its site, with and without the cost of making the vacancy, and hold at low temperature while few guests are paired. But where a vacancy costs less than the binding energy, most guests on these sites are paired in equilibrium, so the one with equilibrium vacancies counts from the pair, and equals the migration barrier. Clusters aren't allowed for. A guest that prefers another sort of site has to pay that difference too. A removed host atom joins its own pure element (body-centred cubic Nb; α-rhombohedral B), so energies for different sites aren't for one equilibrium. A relaxation volume is by how much the defect would swell the crystal at a fixed shape (which the bulk modulus also assumes), and directions are on the conventional cell's three axes.", "known_errors": "Against measurements, the main method's activation energies with equilibrium vacancies, taken at a pure element's chemical potential or midway between the two and not at these records' narrower limits, were 51% off on average (2.25 eV, and at worst 101% too high, for Mo in MoSi₂) for 10 cases in TiC, ZrC, NbC, NiAl, MoSi₂, TiSi₂, CoSi₂ and TiN, and 9 were too high. That misses our mark for the values. The other functionals erred alike. The cell's size and the search's limits explain a part. The rest, which wasn't tested, is probably that real samples are off stoichiometry, and diffuse by clusters of defects or along boundaries. So diffusion in a real film may be many decades faster. The barrier wasn't checked apart from the other terms. In tests, a final mesh 1.6 times as dense moved 9 barriers by 0.01 eV on average (0.4% of their size, and 0.03 eV at most), and 21 vacancies' formation energies by 0.03 eV on average (1.4% of their size, and 0.13 eV at most). Cells of twice the size moved 14 barriers by 0.09 eV on average (3.0% of their size, and 0.39 eV at most), and 12 vacancies' formation energies by 0.07 eV on average (2.3% of their size, and 0.29 eV at most). VASP in our DFT code's place moved 7 barriers by 0.01 eV on average (0.3% of their size, and 0.02 eV at most), and 4 vacancies' formation energies by 0.01 eV on average (0.3% of their size, and 0.02 eV at most). The search can miss a lower path or form. Of 53 routes that a test searched again, twice as hard and with other potentials, 4 ended with a saddle or a resting form over 0.1 eV lower, and 2 with one that much higher, by up to 23% of the barrier. Binding energies are less sure in proportion. The denser mesh moved 7 of them by 0.03 eV on average (9% of their size, and 0.06 eV at most), and the larger cells moved 10 by 0.04 eV (10%, and 0.14 eV at most).", "host": {"name": "NbB₂", "structure": "AlB₂ type", "space_group": "P6/mmm (191)", "r²SCAN lattice constants, Å": [3.102, 3.102, 3.324], "r²SCAN bulk modulus, GPa": 297, "supercell": "192 sites, at least 12.41 Å from their images", "formation energy, eV per atom": {"r²SCAN": -0.75, "PBEsol": -0.79, "RPBE": -0.71, "optB86b-vdW": -0.74}, "r²SCAN mean Bader charges, e": {"Nb": 1.42, "B": -0.71}}, "values": {"migration barrier, eV": {"r²SCAN": 5.62, "PBEsol": 5.88, "RPBE": 5.47, "optB86b-vdW": 5.53}, "vacancy's formation energy, eV": {"against pure Nb": {"r²SCAN": 1.35, "PBEsol": 1.87, "RPBE": 1.36, "optB86b-vdW": 1.57}}, "binding energy of the lowest pair, eV": {"r²SCAN": 0.2, "PBEsol": 0.18, "RPBE": 0.19, "optB86b-vdW": 0.19}, "activation energy at a fixed concentration of vacancies, eV": {"r²SCAN": 5.42, "PBEsol": 5.69, "RPBE": 5.28, "optB86b-vdW": 5.34}, "r²SCAN binding energy of a pair 5.37 Å apart, partly with the quicker settings, eV": 0.06, "the path's highest hop that moves the guest": {"in which": "the guest moves 2.6 Å", "its top over the lowest pair, eV": {"r²SCAN": 0.86, "PBEsol": 0.93, "RPBE": 0.86, "optB86b-vdW": 0.84}}, "directions": "That barrier is for travel within the (0 0 1) plane or any equivalent. A vacancy that goes further than 5.6 Å from the guest wasn't tried, and might open more directions at that barrier.", "migration barrier in all three dimensions (an upper bound), eV": {"r²SCAN": 8.17, "PBEsol": 8.52, "RPBE": 7.85, "optB86b-vdW": 8.17}, "agreement": "r²SCAN, PBEsol, RPBE and optB86b-vdW put the migration barrier from 5.47 to 5.88 eV, a spread of 7% of r²SCAN's value."}, "rates": {"about": "Each is log₁₀ of a rate in s⁻¹, as ν exp(−E/kT) with that functional's energy. ν is 5.5 THz, the frequency in a sine-shaped well of the limiting hop's r²SCAN height, length and mass. That leaves out the entropy and the number of equivalent hops, which can add two or more decades, and an error of 0.1 eV is 0.75 decades at 400 °C.", "one pair's passages over the highest saddle": {"100 °C": {"r²SCAN": -63.1, "PBEsol": -66.6, "RPBE": -61.1, "optB86b-vdW": -61.9}, "400 °C": {"r²SCAN": -29.3, "PBEsol": -31.3, "RPBE": -28.2, "optB86b-vdW": -28.6}, "800 °C": {"r²SCAN": -13.6, "PBEsol": -14.9, "RPBE": -12.9, "optB86b-vdW": -13.2}}}, "the lowest form, in r²SCAN": {"form": "The guest is on a site of Nb, 0.25 Å from its centre. Empty site: Nb (2.9 Å from the guest).", "guest's nearest atoms' distances, Å": {"B": [2.36, 2.36, 2.36, 2.36, 2.5, 2.5, 2.5, 2.5, 2.62, 2.62, 2.62, 2.62], "Nb": [2.99, 2.99]}, "guest's Bader charge, e": 1.28, "guest's Bader volume, Å³": 11.9, "guest's moment, μB": 0.0, "relaxation volume, Å³": 0.2, "atoms around the guest (x y z from it, Å)": "B 1.44 -0.70 1.73; B 1.44 -0.70 -1.73; B -0.11 -1.60 1.73; B -0.11 -1.60 -1.73; B 1.43 1.11 1.72; B 1.43 1.11 -1.72; B -1.68 -0.68 1.72; B -1.68 -0.68 -1.72; B -0.12 2.00 1.69; B -0.12 2.00 -1.69; B -1.67 1.10 1.69; B -1.67 1.10 -1.69; Nb -1.67 -2.48 0.00; Nb 2.98 0.21 0.00; Nb 1.42 2.89 0.00; Nb -3.22 0.21 0.00; Nb -1.68 2.90 0.00; Nb -0.13 0.23 3.41; Nb -0.13 0.23 -3.41"}, "the highest saddle, in r²SCAN": {"on a hop in which": "an atom of Nb moves 3.09 Å", "that atom's nearest atoms' distances, Å": {"B": [2.11, 2.11, 2.25, 2.25, 2.64, 2.64, 2.64, 2.64], "In": [2.58]}, "guest's nearest atoms' distances, Å": {"B": [2.34, 2.34, 2.43, 2.43, 2.43, 2.43, 2.59, 2.59, 2.59, 2.59, 2.9, 2.9], "Nb": [2.58, 2.91, 2.91]}, "guest's Bader charge, e": 0.92, "guest's Bader volume, Å³": 12.1, "guest's moment, μB": 0.0, "relaxation volume, Å³": 7.6, "atoms around the guest (x y z from it, Å)": "B 0.00 1.53 -1.77; B 0.00 1.53 1.77; B -1.56 0.60 -1.76; B 1.56 0.60 -1.76; B -1.56 0.60 1.76; B 1.56 0.60 1.76; Nb 0.00 -2.58 0.00; B 1.51 -1.24 -1.69; B -1.51 -1.24 -1.69; B 1.51 -1.24 1.69; B -1.51 -1.24 1.69; B 0.00 -2.06 -2.04; B 0.00 -2.06 2.04; Nb -1.58 2.45 0.00; Nb 1.58 2.45 0.00; Nb -3.06 -0.33 0.00; Nb 3.06 -0.33 0.00; Nb 0.00 -0.26 -3.46; Nb 0.00 -0.26 3.46"}, "path": {"about": "Energies here are r²SCAN's with the quicker settings, over form A, which is the lowest with the final ones. These hops can be repeated without end, and each round advances the guest by 1.55 Å along [1 1 0] on average.", "forms": {"A": {"energy, eV": 0.0, "form": "The guest is on a site of Nb, 0.25 Å from its centre. Empty site: Nb (2.9 Å from the guest)."}}, "hops": [{"from": "A", "to": "A", "in which": "an atom of Nb moves 3.09 Å", "top, eV": 5.57}, {"from": "A", "to": "A", "in which": "the guest moves 2.6 Å", "top, eV": 0.86}]}, "notes_on_the_results": {"doubts": ["In r²SCAN this ideal crystal would gain by forming vacancies at any chemical potentials, so a real one probably differs from it, and nothing is given for an equilibrium."]}, "run_times": ["r²SCAN relaxation of the perfect supercell, in our DFT code (192 atoms): 84 s on 16 vCPUs (AMD EPYC).", "r²SCAN single points at the full cutoff, on the fine mesh with a search for lower electronic states, and on the coarse mesh, in our DFT code, 2 runs (191 to 192 atoms): 730 to 821 s each on 16 vCPUs (AMD EPYC).", "single points in PBEsol, RPBE, optB86b-vdW, in our DFT code, 2 runs (191 to 192 atoms): 158 to 238 s each on 8 vCPUs (AMD EPYC).", "relaxations of a reference crystal or molecule in each functional, in our DFT code, 8 runs (1 to 36 atoms): 5 to 49 s each on 8 vCPUs (AMD EPYC).", "a search for forms and paths with the learned potential PET-OMat-S 1.0, which only proposes structures (191 atoms): 1,324 s on 8 vCPUs (AMD EPYC).", "a stretch of the search for the lowest path, which is many r²SCAN relaxations and elastic bands, in our DFT code (191 atoms): 113 s on one H100.", "r²SCAN single points at the full cutoff, on the fine mesh with a search for lower electronic states, and on the coarse mesh, in our DFT code, 6 runs (191 to 192 atoms): 32 to 42 s each on one H100.", "single points in PBEsol, RPBE, optB86b-vdW, in our DFT code, 2 runs (191 to 192 atoms): 10 to 32 s each on one H100.", "a search for single sites' forms with the learned potential PET-OMat-S 1.0, which only proposes structures, 2 runs (191 to 192 atoms): 82 to 722 s each on 4 vCPUs (AMD EPYC).", "r²SCAN relaxations of one site, in our DFT code, 2 runs (191 to 192 atoms): 99 to 140 s each on 8 vCPUs (AMD EPYC, AMD EPYC 9755)."]}